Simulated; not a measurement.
{"formula": "LuCl3", "space_group": "R-3", "property": "relaxed structure and formation energy", "method": {"name": "r²SCAN+rVV10", "program": "dft", "known_error": "On layered crystals in our tests, it missed measured formation enthalpies by 0.08 eV per atom and volumes by 1.9% on average. Its competing phases and elements may have used any of our builds. Put on one zero, their energies agreed within 0.13 meV per atom in nine of ten, but about one magnetic run in fifty ended in another state."}, "notes": ["A learned potential took the relaxation's first steps, and DFT finished it. No distortion of lower symmetry was looked for, except any that an order of spins or orbitals brings, so the crystal may be unstable against one.", "The hull is built from a list of measured and predicted phases of these elements, in the same method. Most of those were relaxed by a learned potential and then loosely by DFT, which in a few left the potential's cell as it was.", "The gap of a halide in r²SCAN+rVV10 is typically 25 to 35% too narrow, by our tests."], "values": {"formation_energy_eV_per_atom": -2.621, "energy_above_hull_meV_per_atom": 0, "cohesive_energy_eV_per_atom": 4.75, "band_gap_eV": 5.32, "gap_is_direct": false, "least_direct_gap_eV": 5.6, "density_g_per_cm3": 4.16, "volume_Å3_per_atom": 28.1, "magnetic_order": "none", "dimensions_of_bonding": 2, "is_polar": false, "nearest_neighbours_Å": {"Lu–Cl": 2.58}, "neighbours": {"Lu": "6 Cl at 2.58 Å [LuCl₆ octahedron, angles 84 to 93°]", "Cl": "2 Lu at 2.58 Å (96° apart)"}, "shortest_distances_of_other_pairs_Å": {"Lu–Lu": 3.83}, "lowest_mixture_of_other_formulas": [{"formula": "Lu7Cl12", "space_group": "R-3", "share_of_atoms": 0.679, "formation_energy_eV_per_atom": -2.115, "structure_is_by_analogy": true}, {"formula": "Cl2", "space_group": "Cmce", "share_of_atoms": 0.321, "formation_energy_eV_per_atom": -0.207, "structure_is_from": "the Materials Project"}], "energy_above_that_mixture_meV_per_atom": -1120}, "measured": ["Measured on LuCl3 (monoclinic, C2/m): density 3.98 g/cm³ (298 K, X-ray density).", "Measured on LuCl3 (C2/m): density 3.98 g/cm³.", "Measured on LuCl3 (C2/m): formation enthalpy -954 kJ/mol, or -2.4718 eV/atom (298 K).", "Measured on LuCl3 (C2/m): formation enthalpy -227.9 kcal/mol (298 K).", "Measured on LuCl3 (C2/m): formation enthalpy -2.45 eV/atom (298 K, critical evaluation of experiments)."], "structure": {"cell": {"a": 6.627, "c": 17.733}, "sites": [["Lu", "6c", 0, 0, 0.1666], ["Cl", "18f", -0.0004, 0.3563, 0.5819]], "relaxed_in": "r²SCAN+rVV10", "before_relaxation": {"source": "a calculated one from the Alexandria database", "space_group": "R-3", "cell": {"a": 6.778, "c": 20.099}, "sites": [["Lu", "6c", 0, 0, 0.1668], ["Cl", "18f", 0.0003, 0.3713, 0.5731]]}}, "notes_on_the_results": {"notes": ["Through its 6 Cl, Lu shares edges with 3 Lu.", "The strongest bonds, judged by their lengths, form layers, and the shortest contact between those is Cl–Cl at 3.69 Å.", "The formation energy is relative to hcp Lu (ferromagnetic in r²SCAN+rVV10, unlike the real metal; the moments lower that metal by about 25 meV per Lu atom) and Cl₂ molecules.", "Another structure of this formula, one from Alexandria in space group C2/m, is level with the crystal, and has nearly the same volume.", "No moments survive from a start with parallel spins.", "The band gap is indirect, from Γ to the zone-boundary point k = (0, 0.5, 1). The least direct gap lies at the zone-boundary point k = (0, 0.5, 1). Here k is in the reciprocal axes of the conventional cell."]}, "run_times": {"relaxation_and_ground_state": ["The learned potential PET-MAD, first guess at the structure, which DFT may not use (8 atoms): 12 s on 4 vCPUs (AMD EPYC).", "r²SCAN+rVV10 single point (8 atoms, 50 k-points, spin-polarised): 12 s on 4 vCPUs (AMD EPYC).", "r²SCAN+rVV10 relaxation (8 atoms, 50 k-points, 7 steps): 13 s on 4 vCPUs (AMD EPYC).", "r²SCAN+rVV10 relaxation (8 atoms, 6×6×6 k-mesh, 2 steps): 6 s on 16 vCPUs (AMD EPYC).", "r²SCAN+rVV10 single point with band energies, 2 runs (8 atoms, 50 k-points): 10 s (bands at 11 k-points) and 16 s (bands at 68 k-points) on 4 vCPUs.", "Together these used 5.8 vCPU-minutes."]}}